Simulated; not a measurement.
{"series": "Interstitial O at the dislocations of GaAs", "what_changes": "the dislocation", "about": "These values are gathered from the members' own records, and the series may have further members that aren't given here. A pair of members is compared in the methods that have both. The methods disagree on it if two put it in opposite orders, each by more than any stated margin, and it's otherwise too close to tell if one is within that margin. Signs are counted likewise. A percentage is null where the mean size is within the margin. Agreement between methods doesn't show that they're right.", "quantities": [{"quantity": "the binding energy at the best place found, with the Fermi level at mid-gap unless a note says otherwise, in eV (positive for attraction)", "methods_and_checks": ["Plane-wave PAW DFT, on periodic arrays of dislocations 1 to 4 nm apart. r²SCAN relaxed the structures, and the other methods are single points. This kind of calculation missed its small check against measurements. In Si, r²SCAN binds neutral O 44% and neutral B 90% more strongly than measured, and neutral Au 53% more weakly, though measurements average over sites. A weaker check of sites, mostly against images of nitride alloys, passed with 9 of 10: in eight cases in GaN, AlN and diamond (four from one experiment) r²SCAN puts the solute on the observed side of the core, as its size alone would, and in GaN it picks the dislocation that gathers more Al, but not the one that gathers more Mg. Binding energies in other hosts, and the charge levels, are unchecked."], "members": [{"member": "30° Shockley partial (As core)", "r²SCAN": 0.81, "HSE06": 0.83, "dielectric-dependent r²SCAN hybrid": 0.83}, {"member": "30° Shockley partial (Ga core)", "r²SCAN": 1.44, "HSE06": 1.4, "dielectric-dependent r²SCAN hybrid": 1.47}, {"member": "90° Shockley partial (As core; double period)", "note": "Its charge is −2 at the core and 0 in the perfect crystal. Its record lists doubts."}, {"member": "90° Shockley partial (Ga core; double period)", "note": "Its charge is +2 at the core and 0 in the perfect crystal. Its record lists doubts.", "r²SCAN": 1.5, "HSE06": 1.55, "dielectric-dependent r²SCAN hybrid": 1.55}, {"member": "Frank partial of vacancy type (As core)", "note": "Its Fermi level is 58% of the way up the gap. Its record lists doubts.", "r²SCAN": 1.31, "HSE06": 1.34, "dielectric-dependent r²SCAN hybrid": 1.35}, {"member": "Frank partial of vacancy type (Ga core)", "r²SCAN": 1.44, "HSE06": 1.4, "dielectric-dependent r²SCAN hybrid": 1.5}, {"member": "Lomer edge dislocation (As core)", "note": "Its charge is −2 at the core and 0 in the perfect crystal. Its Fermi level is 47% of the way up the gap. In r²SCAN the clean cell would itself take up charge at that Fermi level, so the neutral line isn't the true reference there. Its record lists other doubts.", "r²SCAN": 1.73, "HSE06": 1.55, "dielectric-dependent r²SCAN hybrid": 1.75}, {"member": "Lomer edge dislocation (Ga core)", "note": "Its Fermi level is 47% of the way up the gap. In r²SCAN the clean cell would itself take up charge at that Fermi level, so the neutral line isn't the true reference there. Its record lists other doubts.", "r²SCAN": 1.63, "HSE06": 1.59, "dielectric-dependent r²SCAN hybrid": 1.66}, {"member": "perfect screw dislocation (glide set)", "r²SCAN": 2.21, "HSE06": 2.21, "dielectric-dependent r²SCAN hybrid": 2.27}, {"member": "perfect 60° dislocation (As core)", "HSE06": 1.19, "dielectric-dependent r²SCAN hybrid": 1.24}, {"member": "perfect 60° dislocation (Ga core)", "r²SCAN": 2.3, "HSE06": 2.27, "dielectric-dependent r²SCAN hybrid": 2.34}]}]}